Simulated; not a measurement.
{"material": "Pm-3m HoMg(110) on P6₃/mmc NiSb(10-10)", "family": "joints between two conductors", "design": {"substrate": "NiSb", "film": "HoMg", "fit": 1}, "method": "One abrupt interface between two stoichiometric slabs in vacuum, at 0 K, with the film strained to the substrate. Indices are on the axes of each space group's standard setting. Each crystal was relaxed beforehand in r²SCAN+rVV10 in VASP. The learned potential PET-MAD ranked its faces and endings, and with D3 chose the arrangement, and but for magnetic metals and some other magnets set the film's thinning and inner displacements and each slab's far face, which DFT holds as they are. r²SCAN+rVV10 in our DFT code (PAW, 480 eV, dipole correction) relaxed up to 6 Å on each side of the interface, and the same atoms of each slab alone, for up to three pairs of endings. The values are those of the pair with the highest work of separation less the cost of its two cuts, which is the potential's less what the bare slabs gain in DFT.", "check_against_measurements": {"summary": "The works were compared with published values for 30 pairs. The 6 pairs of solid elements, whose values rest on estimated surface energies, were 0.27 J/m² off (root mean square), but the 24 of a metal on a carbide, nitride or boride, mostly measured as liquid drops and then raised by 28% (the median by which the solid metals' calculated surface energies exceed their liquids' measured surface tensions), were 1.3 J/m² too high on average, and their differences hardly beat predicting none (1.15 against 1.26 J/m²). The work functions of 41 faces, nearly all of elements, were 0.31 eV off, and 0.11 eV too low on average. Works between other compounds, and the distance, are unchecked. About a fifth of the library was added after this comparison: most of its magnets, ordered alloys and semimetals, every crystal of over 24 atoms, and those with Pr, Nd or a noble gas.", "properties": {"work of separation": {"bar": "missed, with an error in a change of 1.18 J/m², against a bar of 0.45 and 1.44 for predicting no change", "least_change_taken_as_resolved": "1.45 J/m²"}, "contact potential": {"bar": "missed, with an error in a change of 0.41 eV, against a bar of 0.30 and 0.82 for predicting no change", "least_change_taken_as_resolved": "0.45 eV"}}}, "known_limit": "Where our DFT code holds a lanthanide's 4f shell in the core, it uses pslibrary's PAW files with an added f projector. That projector was set by agreement with VASP, so a repeat in VASP isn't wholly independent.", "warnings": ["The 4f electrons of Ho are held in the core, as for a trivalent atom, by pslibrary's PAW files with an added f projector that was set by agreement with VASP.", "Nothing tests how far the two crystals would react in time, or whether this interface could be grown. Other faces, endings or oxygen contents can give very different values."], "substrate": {"formula": "NiSb", "space_group": "P6_3/mmc", "lattice_lengths_A": [3.915, 3.915, 5.102], "face": "(10-10)", "cells_in_the_ending": 1, "outer_planes_before_relaxing": "Sb, Ni₂ at 1.1 Å, Sb at 2.3 Å", "on_the_relaxed_bare_face": "each element's outermost atom lies at a depth of 0.0 Å for Sb and 1.2 Å for Ni", "bare_work_function_eV": 4.74}, "film": {"formula": "HoMg", "space_group": "Pm-3m", "lattice_lengths_A": [3.764, 3.764, 3.764], "face": "(110)", "cells_in_the_ending": 1, "outer_planes_before_relaxing": "HoMg, HoMg at 2.7 Å", "on_the_relaxed_bare_face": "each element's outermost atom lies at a depth of 0.0 Å for Mg and 0.2 Å for Ho", "note": "The lattice lengths are the unstrained crystal's, and the bare levels the strained film's.", "bare_work_function_eV": 3.81}, "fit": "1 cell of HoMg(110) on 1 of NiSb(10-10), with [001] along [1-210], in 20.0 Å² and 26 atoms; the film is strained by +4.0% and −4.2% in the plane and −0.5% along its normal", "values": {"work_of_separation_J_per_m2": 2.7, "shortest_distance_across_A": 2.82, "contact_potential_eV": -0.94}, "standard_errors": {}, "definitions": {"work_of_separation_J_per_m2": "The energy to part the interface into two relaxed slabs, with the film still strained.", "shortest_distance_across_A": "The shortest distance between an atom of the substrate and one of the film.", "contact_potential_eV": "The film's work function less the substrate's, on the bare faces that join."}, "search": ["the learned potential PET-MAD, with D3's dispersion, relaxed 32 placings, and has a work of separation of 2.72 J/m² for this one", "NiSb ends, before relaxing and in one cell of its face, in Sb, Ni₂ at 1.1 Å, Sb at 2.3 Å", "HoMg ends, before relaxing and in one cell of its face, in HoMg, HoMg at 2.7 Å", "the potential has no spin, and was given Y in place of Ho"], "other_endings": [], "bonding": "shortest distance across 2.82 Å (Mg–Sb, the film's atom first); contacts within 1.17 times their covalent radii and 0.7 Å of both atoms' shortest: Mg–Sb 10.0 per nm² at 2.82 Å, Ho–Sb 15.0 per nm² at 2.94–3.54 Å, Ho–Ni 20.0 per nm² at 3.31 Å", "structure": {"cell_A": [[3.915, 0.0, 0.0], [0.0, 5.102, 0.0], [0.0, 0.0, 38.4]], "symbols": "Sb Ni Ni Sb Sb Ni Ni Sb Sb Ni Ni Sb Sb Ni Ni Sb Ho Mg Ho Mg Ho Mg Ho Mg Ho Mg", "substrate_atoms": 16, "positions_from_the_learned_potential_A": [[0.0, 1.27, 6.98], [1.96, 0.03, 8.14], [1.96, 2.52, 8.14], [3.91, 3.83, 9.06], [1.96, 1.28, 10.34], [3.91, 5.09, 11.41], [0.0, 2.56, 11.41], [1.96, 3.83, 12.53], [0.0, 1.28, 13.66], [1.96, 5.1, 14.78], [1.96, 2.55, 14.78], [0.0, 3.83, 15.92], [1.96, 1.27, 17.02], [0.0, 0.06, 18.22], [0.0, 2.5, 18.2], [1.96, 3.83, 19.11], [1.95, 1.27, 31.39], [3.91, 3.82, 31.42], [1.95, 3.83, 28.83], [0.0, 1.28, 28.81], [1.96, 1.28, 26.16], [3.91, 3.83, 26.16], [1.95, 3.82, 23.63], [3.91, 1.27, 23.33], [1.96, 1.28, 20.6], [0.0, 3.83, 21.16]], "relaxed_positions_A": [[0.0, 1.27, 6.98], [1.96, 0.03, 8.14], [1.96, 2.52, 8.14], [3.91, 3.83, 9.06], [1.96, 1.28, 10.34], [3.91, 5.09, 11.41], [0.0, 2.56, 11.41], [1.96, 3.83, 12.53], [0.0, 1.28, 13.66], [1.96, 5.1, 14.8], [1.96, 2.56, 14.8], [0.0, 3.83, 15.95], [1.96, 1.28, 17.03], [0.0, 0.04, 18.21], [0.0, 2.51, 18.21], [1.96, 3.83, 19.11], [1.95, 1.27, 31.38], [3.91, 3.82, 31.41], [1.96, 3.83, 28.81], [0.0, 1.28, 28.8], [1.96, 1.28, 26.15], [3.91, 3.83, 26.15], [1.96, 3.83, 23.62], [3.91, 1.27, 23.31], [1.96, 1.28, 20.58], [0.0, 3.83, 21.15]], "largest_force_eV_per_A": 0.029}, "run_times": ["structure search with the learned potential PET-MAD and D3 (26 atoms): 74 s on 16 vCPUs (AMD EPYC).", "r²SCAN+rVV10 relaxation of a slab in our DFT code, 3 runs (10 to 26 atoms): 18 to 62 s each on 16 vCPUs (AMD EPYC, Intel Xeon).", "r²SCAN+rVV10 single point of a slab in our DFT code, 3 runs (10 to 26 atoms): 14 to 86 s each on 16 vCPUs (AMD EPYC, Intel Xeon)."]}